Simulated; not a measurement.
{"series": "Ge on Cd's site in different crystals", "what_changes": "the host, in order of its band gap", "about": "These values are gathered from the members' own records, and the series may have further members that aren't given here. A pair of members is compared in the methods that have both. The methods disagree on it if two put it in opposite orders, each by more than any stated margin, and it's otherwise too close to tell if one is within that margin. Signs are counted likewise. A percentage is null where the mean size is within the margin. Agreement between methods doesn't show that they're right.", "quantities": [{"quantity": "formation energy from the elements at 0 K, with the Fermi level in mid-gap, in eV", "methods_and_checks": ["The guest comes from its element at 0 K, and any atom that it replaces returns to its own, so no compound limits their chemical potentials. The Fermi level is in the middle of HSE06's gap, and each method has its own lowest charge there. The elements have r²SCAN's structures and magnetic orders in each method, but for weak moments and moves worth under 0.05 eV, and any change that r²SCAN found in a larger supercell is added in each. Unless it's noted otherwise, the r²SCAN and rev-vdW-DF2 values are VASP's, shifted by our DFT code's difference from it on single points in r²SCAN. The HSE06 value comes from the same code and supercells as its levels, with no dispersion forces. The rev-vdW-DF2 value comes from single points in VASP on r²SCAN's structures and spins, at each charge within 0.5 eV of the lowest in r²SCAN. HSE06's and rev-vdW-DF2's formation energies haven't been checked against measurements."], "members": [{"member": "CdSe (P6_3mc)", "r²SCAN+rVV10": 1.55, "rev-vdW-DF2": 1.18}, {"member": "CdTe (F-43m)", "r²SCAN+rVV10": 1.86, "HSE06": 1.9, "rev-vdW-DF2": 1.35}, {"member": "CdS (F-43m)", "HSE06": 1.11}, {"member": "CdS (P6_3mc)", "r²SCAN+rVV10": 1.41, "HSE06": 1.24, "rev-vdW-DF2": 1.17}, {"member": "Mg3CdTe4 (P-43m)", "r²SCAN+rVV10": 1.83, "HSE06": 1.85, "rev-vdW-DF2": 1.34}], "agreement": {"margin": 0.1, "all methods": {"on_each_member's_sign": {"agree": 4, "disagree": 0}, "on_each_pair's_order": {"agree": 4, "disagree": 0, "too_close_to_tell": 2}}, "rev-vdW-DF2 against r²SCAN+rVV10": {"on_each_member's_sign": {"agree": 4, "disagree": 0}, "on_each_pair's_order": {"agree": 4, "disagree": 0, "too_close_to_tell": 2}, "mean_difference": -0.403, "mean_absolute_difference_as_percent_of_the_mean_size": 24.2, "mean_absolute_difference_in_changes_between_members_as_percent_of_their_mean_size": 57.1}, "HSE06 against r²SCAN+rVV10": {"on_each_member's_sign": {"agree": 3, "disagree": 0}, "on_each_pair's_order": {"agree": 2, "disagree": 0, "too_close_to_tell": 1}, "mean_difference": -0.0367, "mean_absolute_difference_as_percent_of_the_mean_size": 4.5, "mean_absolute_difference_in_changes_between_members_as_percent_of_their_mean_size": 46.7}}}, {"quantity": "the donor level, at which it stops being positive, in eV below the conduction-band bottom", "methods_and_checks": ["Each member is one guest atom in a supercell at one k-point, corrected for the cell's size, and usually by a larger cell in r²SCAN, which in narrow gaps has four. With VASP its structures were searched for in PBEsol and relaxed in r²SCAN, with rVV10 where that is named. The hybrids HSE06 and DD-RSH-CAM, in our DFT code, start mainly from those and from each other's, and r²SCAN's levels are set against HSE06's band edges, so the three aren't independent. Spin–orbit coupling is left out. Where an element has several sites, members may be on different ones. A value that isn't settled is left out, and the members' own records have further doubts. On 104 measured levels r²SCAN was 14% of the gap off on average, which passed our mark. It missed on 3d metals on a site and in Ge. On 105 measured levels HSE06 was 13% of the gap off on average, which passed our mark. It missed on 3d metals on a site, on interstitials and in Ge. On 98 measured levels DD-RSH-CAM was 16% of the gap off on average, which passed our mark. It missed on 3d metals on a site, on interstitials, in Ge, on single acceptors, on interstitial hydrogen and on 3d metals. The tests of the method as it's run here weren't blind: the calculation, and our rules for which values count, were refined after results on those cases had been seen, though nothing was fitted to them. In earlier blind tests against measurement, all three passed our mark on hydrogen and missed it on single donors, and r²SCAN passed it on 3d metals and missed it on single acceptors. A level in the gap is never negative, so the tally of signs says nothing here."], "members": [{"member": "CdTe (F-43m)", "r²SCAN+rVV10": 0.82, "HSE06": 0.82, "DD-RSH-CAM": 0.98}, {"member": "CdS (F-43m)", "note": "It is (+2/0) in HSE06 and DD-RSH-CAM. It isn't settled in r²SCAN.", "HSE06": 0.61, "DD-RSH-CAM": 0.7}, {"member": "CdS (P6_3mc)", "note": "It is (+2/0) in HSE06 and DD-RSH-CAM.", "r²SCAN+rVV10": 0.81, "HSE06": 0.73, "DD-RSH-CAM": 0.82}, {"member": "Mg3CdTe4 (P-43m)", "r²SCAN+rVV10": 1.68, "HSE06": 1.71, "DD-RSH-CAM": 1.95}], "agreement": {"margin": 0.05, "all methods": {"on_each_member's_sign": {"agree": 4, "disagree": 0}, "on_each_pair's_order": {"agree": 5, "disagree": 0, "too_close_to_tell": 1}}, "DD-RSH-CAM against HSE06": {"on_each_member's_sign": {"agree": 4, "disagree": 0}, "on_each_pair's_order": {"agree": 6, "disagree": 0}, "mean_difference": 0.145, "mean_absolute_difference_as_percent_of_the_mean_size": 15.0, "mean_absolute_difference_in_changes_between_members_as_percent_of_their_mean_size": 15.3}, "r²SCAN+rVV10 against HSE06": {"on_each_member's_sign": {"agree": 3, "disagree": 0}, "on_each_pair's_order": {"agree": 2, "disagree": 0, "too_close_to_tell": 1}, "mean_difference": 0.0167, "mean_absolute_difference_as_percent_of_the_mean_size": 3.4, "mean_absolute_difference_in_changes_between_members_as_percent_of_their_mean_size": 11.2}}}]}